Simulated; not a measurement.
{"formula": "SrCaPd4In2", "space_group": "P-6m2", "property": "plasma frequency and Fermi velocity", "method": {"name": "r²SCAN", "program": "The DFT code and BoltzTraP2 26.3.1", "known_error": "In our tests on 28 metals, its plasma frequencies missed the measured ones by 13% in the median and were mostly too high, most of all in the magnets Fe and FeSn, at 1.7 and 2.6 times the measured."}, "notes": ["BoltzTraP2 interpolated the bands from 264 irreducible k-points. The sums over the Fermi surface are at 300 K, without spin–orbit coupling. The plasma frequency is Drude's, unscreened. All electrons are taken to have one mean free path λ, which isn't calculated. Correlations that make electrons heavier are left out."], "values": {"plasma_frequency_eV": 5.64, "rms_fermi_velocity_1e5_m_per_s": 8.15, "resistivity_times_mean_free_path_1e-16_ohm_m2": 13.2, "lowest_plasma_frequency_eV": 3.85, "highest_plasma_frequency_eV": 6.35, "resistivity_times_mean_free_path_along_best_axis_1e-16_ohm_m2": 10.6, "resistivity_times_mean_free_path_along_worst_axis_1e-16_ohm_m2": 26.2}, "structure": {"cell": {"a": 4.6, "c": 9.644}, "sites": [["Sr", "1a", 0, 0, 0], ["Ca", "1d", "1/3", "2/3", 0.5], ["Pd", "2g", 0, 0, 0.331], ["Pd", "2h", "1/3", "2/3", 0.2003], ["In", "2i", "2/3", "1/3", 0.2637]], "relaxed_in": "r²SCAN", "starting_structure": "a calculated one from the Open Quantum Materials Database"}, "ground_state": {"method": "r²SCAN", "program": "dft", "energy_above_hull_meV_per_atom": 21, "magnetic_order": "none"}, "notes_on_the_results": {"notes": ["The plasma frequency is 6.35 eV in the ab plane and 3.85 along c, with a root mean square of 5.64. On their own k-mesh, these sums have 0.40 states per eV and atom at the Fermi level.", "The resistivity times λ is 10.6 × 10⁻¹⁶ Ω m² in the ab plane and 26.2 along c, with a harmonic mean of 13.2."]}, "run_times": {"this_property": ["r²SCAN single point with band energies, 2 runs (8 atoms, 324 k-points): 25 s (bands at 42 k-points) and 34 s (bands at 96 k-points) on 4 vCPUs (AMD EPYC).", "r²SCAN single point with band energies, 3 runs (8 atoms, 324 k-points): from 11 s (bands at 264 k-points) to 24 s (bands at 320 k-points) on 16 vCPUs (AMD EPYC), summing to 57 s.", "BoltzTraP2, band interpolation and Boltzmann transport, 3 runs (8 atoms, 5 bands): from 8 s (264 irreducible k-points) to 17 s (96 irreducible k-points) on 4 vCPUs (AMD EPYC), summing to 41 s.", "Together these used 22 vCPU-minutes."]}}